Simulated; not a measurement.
{"title": "A matched pair for the selective deposition of In₂O₃: InCp, with SiMe₃(NMe₂) as the inhibitor, on Mo(110) and on SiO₂", "precursor": "InCp [(cyclopentadienyl)indium]", "inhibitor": "SiMe₃(NMe₂) [(dimethylamino)trimethylsilane]", "co-reactant": "H₂O [water]", "series": ["Selective deposition: each precursor, after SiMe₃(NMe₂) [(dimethylamino)trimethylsilane], on two surfaces. The first is bare Mo(110), and the second is amorphous SiO₂ with 4.1 OH per nm²"], "method": "Plane-wave PAW DFT, on periodic slabs. Learned potentials quenched any glass and proposed the poses and paths, and r²SCAN+rVV10 refined the lowest, so it gives the structures, bond lengths and charges. The other functionals' energies are single points on those structures, with hybrids only where the slab has a gap. A lower pose or path may exist, and only a few sorts of first reaction were searched. On a layer those were up to three sorts at what is left of the surface, and one attack on the inhibitor.", "known_errors": "Such calculations failed our test of whether they predict a measured selectivity. A kinetic rule, which we fixed beforehand, turned their energies into a call of growth on one surface, on the other, or with no selectivity. It was right for 22 of 50 published cases (44%), where always saying “no selectivity” is right for 25. Of the 25 selective cases it got 6 and had 3 backwards, and it called 9 of the other 25 selective. Where all the functionals agreed it was right for 19 of 38. On 24 further cases it got 11, as does that same guess. This tests the slabs, the energies and that rule together, and says nothing of any one energy's accuracy. The simpler comparisons of rates that are given here weren't tested themselves, and neither they nor the methods' agreement should be read as a forecast of whether or where a film grows. Each surface is one small, ideal patch, which is taken to stay as it is. A rate is that of the most reactive site that was found, however scarce, so a face with few such sites can seem as reactive as one with many. Steps, grain boundaries, dirt, later reactions, the precursor's decomposition in the gas and the growth of nuclei are left out, so a ratio of first steps' rates isn't a film's selectivity. This method's transition states missed our check against measurements: r²SCAN+rVV10 put 18 of 19, mostly of small molecules on silicon and metals, lower against the gas than experiments do, and was off by 0.38 eV on average (76% of their mean size, or 3.7 decades in a rate at 250 °C), and rev-vdW-DF2 by 0.30 eV (59%). A second check judged r²SCAN+rVV10's mean errors by pass marks that we fixed beforehand. Its measurements are mostly of small molecules, and its desorptions mostly of weakly bound ones, near 200 K. The 55 free-energy barriers to desorption from metals were 22% off, mostly too high, which passes, but is no better than guessing one value for all (rev-vdW-DF2 was 30% off, mostly too low, and misses). Without Au and Ag r²SCAN+rVV10's error is 32%, which would miss. The 31 on bare oxides and graphite were 18% off, which passes (rev-vdW-DF2 was 29% off, and misses). The 20 prefactors of desorption were 1.5 decades off, mostly too high, which only just passes, but is no better than guessing one value for all. The 16 free-energy barriers to a first reaction on metals were 26% off, mostly too low, which misses (rev-vdW-DF2 was 26% off, mostly too low, and misses). The 14 free-energy barriers to a layer's decomposition on metals were 51% off, mostly too high, which misses, and is no better than guessing one value for all (rev-vdW-DF2 was 50% off, and misses). The worst was four times too high, in a perfect layer that left its fragments no free site, and 3 more layers gave no value. The 10 chances that a precursor reacts at a collision were 4.2 decades off, too high in 8, which misses, and is no better than guessing one value for all (rev-vdW-DF2 was 4.0 decades off, too high in 8, and misses). About half of those references are our estimates from the dose that saturates a face, whereas the calculation is for its best site. The 12 chances that H₂ or CH₄ reacts at a collision with a metal were 1.6 decades off, too high in 12, which passes (rev-vdW-DF2 was 1.0 decades off, too high in 10, and passes). The 43 full layers' densities were 27% off, which misses. On metals the outcome was right for 42 of 43 molecules that react on heating, and 18 of 27 that leave whole, which misses. Another 5 of its slowest cases hadn't ended. No rate was checked for a precursor of Mo, Ru or Hf, on a native oxide, or for any precursor on a layer. The SiO₂ slab isn't in its lowest form. The values here count from the slab as it was prepared, unless they say otherwise.", "definitions": "Energies are electronic ones, in eV, with no zero-point term. A binding energy, a top and a reaction energy count from the surface and the molecule apart, and are negative where they lie lower. A reaction's top is its highest saddle, or what stands in for one, and its products may lie higher still. Its barrier is that top above the whole molecule's bound state, as it's given. No barrier was searched between that state and the gas or a path's start, so the desorption barrier is taken as the binding's size. A reaction's values are those of the site where its path was followed, and its product may lie lower at another. A table of the fastest reaction's rates takes each method's own fastest at each temperature. But on a layer each reaction's way in from the gas was followed too, and gives the top where it's the harder step. A layer's loss counts from the intact layer, with any co-reactant apart. It's that of one of the better-held molecules, so a weaker one may go sooner, and the last ones later. A method that has no value for it is given r²SCAN+rVV10's in the fates. Those and the uptakes are a freshly dosed layer's, before any co-reactant. A star marks what is bound to the surface, and ·H a molecule or ligand that has taken up a hydrogen.", "rates": {"about": "Rates are by transition-state theory, from each named method's energies on r²SCAN+rVV10's structures, with a value for each temperature. The spread is the range of the methods' logarithms. rev-vdW-DF2 and optB88-vdW are close kin, so their agreement shows little. Gases are ideal, with their translation, rigid rotation, symmetry number and spin. Calculated vibrations are r²SCAN+rVV10's harmonic ones, of the whole molecule and of the surface's light atoms that it engages. A small imaginary one counts as real, and any under 50 cm⁻¹ is raised to that. Estimated vibrations come from a rule of ours, which turns a gas's rigid motions into soft vibrations and is fitted to calculated ones, so their prefactors are only typical ones. On 919 calculated states, most of them outside that fit, it misses the free energy's thermal part by 12% on average (about 13-fold in a rate at 280 °C), and by far more with bulky ligands, so it's shifted to match a like calculated state where there is one. For a bulky precursor that is bonded or reacting on an insulator's layer, that shift instead comes from fits of ours to how tightly its structure is held, made on about 4,000 calculated states. With each face left out in turn, they miss those states' thermal part by 5% on average (about threefold in a rate at 250 °C). They're less sure in the most crowded states, and at a top that is no saddle. On a conductor's layer the same fits are used, and are less sure, since they were made on insulators. They're corrected there by half of their mean miss on the clean face, for that precursor or else for others. Every site is taken to cover 0.2 nm², to match the calculated one, to ignore its neighbours and to trap each molecule that strikes it while it's empty. Desorption follows from that by detailed balance. “At once” marks a constant over kT/h, about 10¹³ s⁻¹, where this theory fails and no spread is given. A reaction's rate is how fast an unreacted site is converted for good, if that were its only reaction. A product can fall back until its by-product leaves, or until a further step uses it up, which is assumed to take a second. Only the time that a site spends unreacted is counted, so a rate can exceed that step's. A layer's group that leaves as a molecule counts as lost only once it's in the gas. An H atom that splits off an arriving molecule on a metal is assumed not to return. The rate includes the wait for a molecule, so it can't exceed the collisions, and methods that all reach that limit may still differ on the barrier. Tunnelling, other conformers and a weakly bound molecule's free gliding are left out, so the spread isn't the whole error. These are single steps on an ideal face, and not rates of growth.", "celsius": [150, 250, 350], "pressures_Pa": {"precursor": 10, "inhibitor": 100, "co-reactant": 100}}, "surfaces": {"Mo(110)": {"is": "bare Mo(110)", "work_function_eV": {"r²SCAN+rVV10": 4.74}}, "SiO₂": {"is": "amorphous SiO₂ with 4.1 OH per nm²", "note": "This is one patch of 1.5 nm² of one glass, whose sites differ from each other and from other patches'. It has strained small rings, and hollows about 5 Å deep.", "its_form_here": "These are the values of another form of the surface, 0.02 eV below the prepared one in r²SCAN+rVV10, to which it relaxed once a molecule was taken off.", "slab's_band_edges_from_the_vacuum_eV": {"r²SCAN+rVV10": {"highest_filled": -7.92, "lowest_empty": -1.73}, "HSE06-D3(BJ)": {"highest_filled": -8.86, "lowest_empty": -1.55}}}}, "precursor_on_the_clean_surfaces": {"Mo(110)": {"doubts": ["Some of these results are doubtful; see the notes after them."], "whole_molecule": {"shortest_distances_Å": {"its In to the face's Mo": 2.8, "its C to the face's Mo": 2.32, "its H to the face's Mo": 2.01}, "its_most_stretched_bond": "In–C, by 48%", "bader_charge_of_the_bound_molecule_e": -0.6, "binding_energy_eV": {"r²SCAN+rVV10": -2.71, "rev-vdW-DF2": -2.35, "optB88-vdW": -2.24, "spread": "0.47 eV (17%)"}, "vibrations": "calculated", "desorption": {"log10_prefactor_per_second_at_250_C": 17.1, "log10_rate_constant_per_second": {"r²SCAN+rVV10": [-15.2, -9.0, -4.8], "rev-vdW-DF2": [-10.8, -5.5, -1.8], "optB88-vdW": [-9.6, -4.4, -1.0], "spread": [5.6, 4.6, 3.8]}}}, "fastest_reaction_by_r²SCAN+rVV10_at_250_C": {"equation": "InCp → In* + C₅H₅*", "doubts": ["Some of these results are doubtful; see the notes after them."], "sort": "scission of its In–C₅H₅ bond", "lengths_at_its_top_Å": {"In–C, parting": 2.79}, "bader_charge_of_the_gas's_atoms_at_its_end_e": -1.04, "reaction_energy_eV": {"r²SCAN+rVV10": -3.97, "rev-vdW-DF2": -3.58, "optB88-vdW": -3.4, "spread": "0.57 eV (14%)"}, "vibrations": "calculated", "log10_prefactor_per_second_at_250_C": 12.8, "notes_on_the_results": {"doubts": ["One of its bonds parts where no saddle was located, so its saddle is that of another stage."]}}, "other_reactions": [{"equation": "InCp → C₅H₄In* + H*, by C–H scission", "r²SCAN+rVV10": {"reaction_energy_eV": -3.44}}], "notes_on_the_results": {"doubts": ["The bound molecule has a bond far longer than in the gas (In–C, by 48%), so it's only loosely called whole. Its binding, and the barriers that count from it, are those of a molecule that has already opened or partly come apart."]}}}, "inhibitor_on_the_clean_surfaces": {"Mo(110)": {"whole_molecule": {"shortest_distances_Å": {"its N to the face's Mo": 2.45}, "its_most_stretched_bond": "Si–N, by 5%", "bader_charge_of_the_bound_molecule_e": -0.12, "binding_energy_eV": {"r²SCAN+rVV10": -1.33, "rev-vdW-DF2": -1.1, "optB88-vdW": -1.15, "spread": "0.23 eV (17%)"}, "vibrations": "calculated", "desorption": {"log10_prefactor_per_second_at_250_C": 18.6, "log10_rate_constant_per_second": {"r²SCAN+rVV10": [3.2, 6.1, 8.1], "rev-vdW-DF2": [5.9, 8.4, 10.0], "optB88-vdW": [5.3, 7.9, 9.6], "spread": [2.7, 2.3, 1.9]}}}, "fastest_reaction_by_r²SCAN+rVV10_at_250_C": {"equation": "SiMe₃(NMe₂) → C₅H₁₄NSi* + H*, by C–H scission", "doubts": ["Some of these results are doubtful; see the notes after them."], "sort": "scission of one of its C–H bonds", "lengths_at_its_top_Å": {"C–H, parting": 1.43}, "bader_charge_of_the_gas's_atoms_at_its_end_e": -1.11, "reaction_energy_eV": {"r²SCAN+rVV10": -2.35, "rev-vdW-DF2": -2.03, "optB88-vdW": -1.97, "spread": "0.38 eV (16%)"}, "vibrations": "calculated", "log10_prefactor_per_second_at_250_C": 12.0, "notes_on_the_results": {"doubts": ["Its reaction energy is that of a lower form of the product, to which no way was calculated."]}}, "other_reactions": [{"equation": "SiMe₃(NMe₂) → SiC₄H₁₂N* + CH₃*", "doubts": ["Some of these results are doubtful; see the notes after them."], "r²SCAN+rVV10": {"reaction_energy_eV": -2.36}, "notes_on_the_results": {"doubts": ["Its reaction energy is that of a lower form of the product, to which no way was calculated."]}}, {"equation": "SiMe₃(NMe₂) → SiMe₃* + NMe₂*", "doubts": ["Some of these results are doubtful; see the notes after them."], "r²SCAN+rVV10": {"reaction_energy_eV": -2.42}, "notes_on_the_results": {"doubts": ["No path was found.", "On its path the molecule comes near its periodic image, so the values include that contact."]}}]}, "SiO₂": {"cell": "1.45 nm², 101 atoms before the gas, 1×1 k-points and 540 eV", "whole_molecule": {"shortest_distances_Å": {"its N to the face's H": 1.61}, "its_most_stretched_bond": "Si–N, by 3%", "bader_charge_of_the_bound_molecule_e": 0.12, "binding_energy_eV": {"r²SCAN+rVV10": -1.08, "rev-vdW-DF2": -1.06, "optB88-vdW": -1.3, "HSE06-D3(BJ)": -1.18, "ωB97M-V": -1.06, "spread": "0.24 eV (22%)"}, "vibrations": "calculated", "desorption": {"log10_prefactor_per_second_at_250_C": 18.4, "log10_rate_constant_per_second": {"r²SCAN+rVV10": [6.5, 8.8, 10.3], "rev-vdW-DF2": [6.8, 9.0, 10.5], "optB88-vdW": [4.0, 6.7, 8.6], "HSE06-D3(BJ)": [5.4, 7.9, 9.6], "ωB97M-V": [6.9, 9.1, 10.6], "spread": [2.9, 2.4, 2.0]}}}, "fastest_reaction_by_r²SCAN+rVV10_at_250_C": {"equation": "O–H* + SiMe₃(NMe₂) → O–SiMe₃* + HNMe₂", "doubts": ["Some of these results are doubtful; see the notes after them."], "sort": "exchange of its NMe₂ with the face's O–H", "lengths_at_its_top_Å": {"O–H, parting": 2.16, "H–N, forming": 1.02, "Si–O, forming": 1.93}, "reaction_energy_with_the_by_product_in_the_gas_eV": {"r²SCAN+rVV10": -0.99, "rev-vdW-DF2": -0.92, "optB88-vdW": -1.02, "HSE06-D3(BJ)": -1.01, "ωB97M-V": -1.0, "spread": "0.10 eV (10%)"}, "desorption_barrier_of_the_by_product_eV": {"r²SCAN+rVV10": 0.51, "rev-vdW-DF2": 0.47, "optB88-vdW": 0.66, "HSE06-D3(BJ)": 0.54, "ωB97M-V": 0.54, "spread": "0.19 eV (37%)"}, "vibrations": "calculated", "log10_prefactor_per_second_at_250_C": 12.1, "notes_on_the_results": {"doubts": ["An approximate top stands in for its transition state, so its rate is rough.", "Its top is a saddle that a separate search of ours found, and wasn't converged again here."]}}}}, "inhibitor_layers": {"Mo(110)": {"form": "a layer of SiC₅H₁₄N from SiMe₃(NMe₂), held by C–Mo and N–Mo bonds (SiMe₃(NMe₂) → SiC₅H₁₄N* + ½ H₂)", "molecules_in_the_cell": 3, "molecules_per_nm2": 2.0, "height_Å": 5.5, "bonds_to_the_face": {"C–Mo": {"for_each_molecule": 2.3, "mean_Å": 2.36}, "N–Mo": {"for_each_molecule": 1.0, "mean_Å": 2.44}}, "share_of_the_face_hidden_from_above": 0.82, "widest_opening_from_above_Å": 1.9, "widest_opening_with_one_missing_Å": 7.2, "energy_of_adding_the_first_eV": {"r²SCAN+rVV10": -1.64, "rev-vdW-DF2": -1.46, "optB88-vdW": -1.42, "spread": "0.22 eV (13%)"}, "loss_by_heat": {"equation": "C₅H₁₄NSi* → CH₂* + C₄H₁₂NSi*", "doubts": ["Only the scission of one of each molecule's Si–C bonds was searched. Its other bonds may part far sooner.", "Some of these results are doubtful; see the notes after them."], "reaction_energy_eV": {"r²SCAN+rVV10": -0.34, "rev-vdW-DF2": -0.27, "optB88-vdW": -0.13, "spread": "0.21 eV (62%)"}, "vibrations": "calculated and estimated", "log10_rate_of_crossing_its_top_per_molecule_per_second": {"r²SCAN+rVV10": [9.5, 10.1, 10.5], "rev-vdW-DF2": [9.8, 10.3, 10.7], "optB88-vdW": [8.6, 9.4, 9.9], "spread": [1.2, 0.9, 0.8]}, "notes_on_the_results": {"doubts": ["By r²SCAN+rVV10 at 250 °C its product mostly falls back, so its rate of crossing is an upper limit on its decomposing by this path.", "In C₅H₁₄NSi* → CH₂* + C₄H₁₂NSi* nothing was followed to the gas. Its products lie where the path ended, which may be far above their lowest places. So the molecule may decompose nearly as fast as it crosses that top."]}}, "loss_by_H₂O": {"equation": "C₅H₁₄NSi* + H₂O → SiMe₃(NMe₂) + OH*", "doubts": ["Some of these results are doubtful; see the notes after them."], "reaction_energy_with_the_by_product_in_the_gas_eV": {"r²SCAN+rVV10": 0.45, "rev-vdW-DF2": 0.39, "optB88-vdW": 0.39, "spread": "0.06 eV (13%)"}, "the_same_with_the_product_settled_to_a_lower_form_which_the_rates_do_not_use_eV": {"r²SCAN+rVV10": -0.12, "rev-vdW-DF2": -0.11, "optB88-vdW": -0.07, "spread": "0.05 eV (42%)"}, "vibrations": "calculated", "log10_rate_per_molecule_per_second": {"r²SCAN+rVV10": [1.1, 1.3, 1.6], "rev-vdW-DF2": [0.4, 0.8, 1.1], "optB88-vdW": [1.3, 1.5, 1.7], "spread": [0.9, 0.7, 0.6]}, "notes_on_the_results": {"doubts": ["This is of H₂O's binding. The face has rearranged under the bound molecule, in that 1 of its Mo–H and 1 of its Mo–C bonds parted. The binding includes that, and no barrier to it was searched for.", "The layer is crowded, in that its weakest molecule gains 0.4 eV less than a lone one in r²SCAN+rVV10. Any one molecule's loss can relieve that, so a fast loss may only thin the layer."]}}}, "SiO₂": {"form": "a layer of SiC₃H₉ from SiMe₃(NMe₂), held by Si–O bonds, in place of some of the face's H (SiMe₃(NMe₂) + H* → SiC₃H₉* + C₂H₇N)", "molecules_in_the_cell": 4, "molecules_per_nm2": 2.8, "height_Å": 3.1, "bonds_to_the_face": {"Si–O": {"for_each_molecule": 1.0, "mean_Å": 1.67}}, "share_of_the_face_hidden_from_above": 0.79, "widest_opening_from_above_Å": 3.2, "widest_opening_with_one_missing_Å": 5.1, "face's_protons_left_in_the_cell": {"O–H": 2}, "energy_of_adding_the_first_eV": {"r²SCAN+rVV10": -1.06, "rev-vdW-DF2": -0.97, "optB88-vdW": -1.11, "HSE06-D3(BJ)": -1.12, "ωB97M-V": -1.06, "spread": "0.15 eV (14%)"}, "loss_by_heat": {"equation": "C₃H₉OSi* + H* → C₃H₁₀OSi", "doubts": ["Some of these results are doubtful; see the notes after them."], "reaction_energy_with_the_by_product_in_the_gas_eV": {"r²SCAN+rVV10": 2.16, "rev-vdW-DF2": 1.95, "optB88-vdW": 2.21, "HSE06-D3(BJ)": 2.31, "ωB97M-V": 2.17, "spread": "0.36 eV (17%)"}, "vibrations": "calculated and estimated", "log10_rate_per_molecule_per_second": {"r²SCAN+rVV10": [-5.6, -1.4, 1.1], "rev-vdW-DF2": [-3.7, -0.4, 1.9], "optB88-vdW": [-6.0, -1.5, 1.2], "HSE06-D3(BJ)": [-7.2, -2.5, 0.2], "ωB97M-V": [-5.7, -1.7, 0.8], "spread": [3.5, 2.1, 1.7]}, "notes_on_the_results": {"doubts": ["Its top has no imaginary vibration among the atoms that were moved, so it's very flat, or needs more of the face to move.", "A path with a saddle 0.28 eV lower was passed over, for its poorer product or its other stages.", "The step C₃H₉OSi* + H* → C₃H₁₀OSi uses up a cell's 2 remaining acidic H, so by itself it can take at most 2 of its 4 molecules, and only thins the layer.", "The layer is crowded, in that its weakest molecule gains 0.4 eV less than a lone one in r²SCAN+rVV10. Any one molecule's loss can relieve that, so a fast loss may only thin the layer."]}}, "loss_by_H₂O": {"equation": "C₃H₉Si* + H₂O → C₃H₁₀OSi + H*", "doubts": ["Some of these results are doubtful; see the notes after them."], "reaction_energy_with_the_by_product_in_the_gas_eV": {"rev-vdW-DF2": 0.29, "optB88-vdW": 0.51, "HSE06-D3(BJ)": 0.46, "ωB97M-V": 0.45}, "vibrations": "calculated", "log10_rate_per_molecule_per_second": {"rev-vdW-DF2": [-12.5, -9.8], "HSE06-D3(BJ)": [-14.0, -11.0, -9.0], "ωB97M-V": [-13.4, -10.5, -8.6]}, "notes_on_the_results": {"doubts": ["The layer is crowded, in that its weakest molecule gains 0.4 eV less than a lone one in r²SCAN+rVV10. Any one molecule's loss can relieve that, so a fast loss may only thin the layer."]}}}}, "precursor_on_a_full_layer": {"Mo(110)": {"note": "These take the layer as given, though r²SCAN+rVV10 doesn't show it to stay at 150 or 250 or 350 °C.", "doubts": ["Some of these results are doubtful; see the notes after them."], "whole_molecule": {"shortest_distances_Å": {"its C to an inhibitor's H": 2.73}, "height_of_its_In_above_the_undisturbed_layer's_highest_heavy_atom_Å": 2.9, "bader_charge_of_the_bound_molecule_e": 0.01, "binding_energy_eV": {"r²SCAN+rVV10": -0.42, "rev-vdW-DF2": -0.36, "optB88-vdW": -0.51, "spread": "0.15 eV (36%)"}, "vibrations": "estimated", "desorption": {"log10_rate_constant_per_second": {"r²SCAN+rVV10": [12.4, "at once", "at once"], "rev-vdW-DF2": ["at once", "at once", "at once"], "optB88-vdW": [11.3, 12.3, 12.9]}}}, "notes_on_the_results": {"doubts": ["The whole precursor also has a lower state between the inhibitors. In r²SCAN+rVV10 it lies at -1.43 eV from the gas, and a held structure on that way in at +0.06. The rates don't wait in it, and so may be too high where it's cool."]}}, "SiO₂": {"note": "These take the layer as given, though r²SCAN+rVV10 doesn't show it to stay at 350 °C.", "cell": "1.45 nm², with 149 atoms in the slab and its layer, 1×1 k-points and a cutoff of 540 eV", "whole_molecule": {"shortest_distances_Å": {"its H to the face's O": 2.38}, "height_of_its_In_above_the_undisturbed_layer's_highest_heavy_atom_Å": 1.4, "bader_charge_of_the_bound_molecule_e": 0.03, "binding_energy_eV": {"r²SCAN+rVV10": -0.44, "rev-vdW-DF2": -0.38, "optB88-vdW": -0.58, "HSE06-D3(BJ)": -0.48, "ωB97M-V": -0.52, "spread": "0.20 eV (45%)"}, "vibrations": "estimated", "desorption": {"log10_prefactor_per_second_at_250_C": 16.1, "log10_rate_constant_per_second": {"r²SCAN+rVV10": [12.2, 13.0, "at once"], "rev-vdW-DF2": ["at once", "at once", "at once"], "optB88-vdW": [10.5, 11.6, 12.3], "HSE06-D3(BJ)": [11.7, 12.6, 13.1], "ωB97M-V": [11.2, 12.2, 12.8]}}}, "fastest_reaction_by_r²SCAN+rVV10_at_250_C": {"equation": "O–H* + InCp → O–In* + CpH", "sort": "exchange of its C₅H₅ with the face's O–H", "lengths_at_its_top_Å": {"O–H, parting": 1.25, "H–C, forming": 1.41, "In–O, forming": 2.27}, "reaction_energy_with_the_by_product_in_the_gas_eV": {"r²SCAN+rVV10": 0.21, "rev-vdW-DF2": 0.21, "optB88-vdW": 0.05, "HSE06-D3(BJ)": 0.13, "ωB97M-V": 0.03, "spread": "0.18 eV (86%)"}, "desorption_barrier_of_the_by_product_eV": {"r²SCAN+rVV10": 0.28, "rev-vdW-DF2": 0.25, "optB88-vdW": 0.37, "HSE06-D3(BJ)": 0.32, "ωB97M-V": 0.32, "spread": "0.12 eV (43%)"}, "vibrations": "estimated", "log10_prefactor_per_second_at_250_C": 12.2}, "other_reactions": [{"equation": "O–[C₃H₉Si]* + InCp → O–In* + [C₃H₉Si]C₅H₅, where the inhibitor's group is in square brackets", "r²SCAN+rVV10": {"reaction_energy_with_the_by_product_in_the_gas_eV": 1.25}}]}}, "precursor_on_a_layer_with_one_molecule_missing": {"Mo(110)": {"note": "These take the layer as given, though r²SCAN+rVV10 doesn't show it to stay at 150 or 250 or 350 °C.", "not_searched": ["No further reaction was searched, since in the learned potential the precursor reacts freely with the face itself."], "whole_molecule": {"shortest_distances_Å": {"its In to the face's Mo": 2.67}, "height_of_its_In_above_the_undisturbed_layer's_highest_heavy_atom_Å": -2.5, "bader_charge_of_the_bound_molecule_e": -0.81, "binding_energy_eV": {"r²SCAN+rVV10": -2.44, "rev-vdW-DF2": -2.08, "optB88-vdW": -2.02, "spread": "0.42 eV (17%)"}, "vibrations": "estimated", "desorption": {"log10_prefactor_per_second_at_250_C": 17.6, "log10_rate_constant_per_second": {"r²SCAN+rVV10": [-10.9, -5.4, -1.7], "rev-vdW-DF2": [-6.7, -2.0, 1.1], "optB88-vdW": [-5.9, -1.4, 1.6], "spread": [5.0, 4.0, 3.3]}}}, "fastest_reaction_by_r²SCAN+rVV10_at_250_C": {"equation": "InCp → In* + C₅H₅*", "sort": "scission of its In–C₅H₅ bond", "lengths_at_its_top_Å": {"In–C, parting": 3.08}, "reaction_energy_eV": {"r²SCAN+rVV10": -2.99, "rev-vdW-DF2": -2.68, "optB88-vdW": -2.53, "spread": "0.46 eV (15%)"}, "vibrations": "estimated", "log10_prefactor_per_second_at_250_C": 13.6}}, "SiO₂": {"note": "These take the layer as given, though r²SCAN+rVV10 doesn't show it to stay at 350 °C.", "cell": "1.45 nm², with 137 atoms in the slab and its layer, 1×1 k-points and a cutoff of 540 eV", "whole_molecule": {"shortest_distances_Å": {"its In to the face's O": 3.32}, "height_of_its_In_above_the_undisturbed_layer's_highest_heavy_atom_Å": 0.5, "bader_charge_of_the_bound_molecule_e": 0.03, "binding_energy_eV": {"r²SCAN+rVV10": -0.58, "rev-vdW-DF2": -0.54, "optB88-vdW": -0.76, "HSE06-D3(BJ)": -0.66, "ωB97M-V": -0.67, "spread": "0.22 eV (38%)"}, "vibrations": "estimated", "desorption": {"log10_prefactor_per_second_at_250_C": 16.1, "log10_rate_constant_per_second": {"r²SCAN+rVV10": [10.5, 11.6, 12.3], "rev-vdW-DF2": [11.0, 12.0, 12.6], "optB88-vdW": [8.4, 9.9, 10.9], "HSE06-D3(BJ)": [9.5, 10.8, 11.6], "ωB97M-V": [9.5, 10.8, 11.6], "spread": [2.6, 2.1, 1.7]}}}, "fastest_reaction_by_r²SCAN+rVV10_at_250_C": {"equation": "O–H* + InCp → O–In* + CpH", "sort": "exchange of its C₅H₅ with the face's O–H", "lengths_at_its_top_Å": {"O–H, parting": 1.24, "H–C, forming": 1.4, "In–O, forming": 2.29}, "reaction_energy_with_the_by_product_in_the_gas_eV": {"r²SCAN+rVV10": 0.22, "rev-vdW-DF2": 0.25, "optB88-vdW": 0.11, "HSE06-D3(BJ)": 0.15, "ωB97M-V": 0.14, "spread": "0.14 eV (64%)"}, "desorption_barrier_of_the_by_product_eV": {"r²SCAN+rVV10": 0.51, "rev-vdW-DF2": 0.5, "optB88-vdW": 0.67, "HSE06-D3(BJ)": 0.57, "ωB97M-V": 0.55, "spread": "0.17 eV (33%)"}, "vibrations": "calculated and estimated", "log10_prefactor_per_second_at_250_C": 12.8}, "other_reactions": [{"equation": "O–[C₃H₉Si]* + InCp → O–In* + [C₃H₉Si]C₅H₅, where the inhibitor's group is in square brackets", "r²SCAN+rVV10": {"reaction_energy_with_the_by_product_in_the_gas_eV": 1.38}}]}}, "comparison": {"about": "These are calculated steps on ideal slabs, and no forecast of whether or where a film grows, even where the methods agree. A rule that we built on such steps called 22 of 50 published cases of selective deposition rightly (44%), where always saying “no selectivity” gets 25. What follows comes from the same states as the rates above. The precursor's uptake is how often an empty site gains it for at least a second. Where the bound molecule stays that long, every collision is assumed to count, less any that a calculated saddle before that state turns back. Otherwise it's the collisions times the chance of its likeliest reaction that leaves its central atom there. It has a range where a product can fall back or carry that atom off, or where the whole molecule, if it ignored its neighbours, would fill most sites but leaves within a second, as the further step that uses that state up takes a second or no time. Where r²SCAN+rVV10 has a by-product leave within that second, its calculated exit is the further step, and gives no range. By our own criterion the inhibitor stays where a lone molecule takes the layer's form within 100 s at 100 Pa, and then can't return to the gas within a second. A form that loses an H to a metal, or an acidic one to a bare metallic nitride's N or a metal's adsorbed O (whose hop to the metal is assumed), stays instead unless it's over 0.2 eV uphill in free energy, with that H adsorbed or gone as H₂ at 0.1 Pa, and always where we lack the H's energy. The layer is then taken to be complete, unless heat removes one of its molecules, or takes one over the top of a scission on a metal (other than a β hydrogen's), within a second, which may only thin it, and the precursor then has no rate. Nor has it where a form that wouldn't last crosses such a top, or loses one of two fragments other than H, sooner than it returns to the gas. Otherwise, where no form stays the surface is taken to be clean, though a few molecules may still break there, and where only another form does, whose layer wasn't calculated, the precursor has no rate. A layer is full by our own cut-off on what a further molecule gains, and a missing molecule's site is as it was before the inhibitor came. Further bonds, cross-links and reactions of a molecule's leftover ligands are left out, and only a few sorts of loss were searched. A form that has given off a by-product is assumed not to return, though on a hydroxylated oxide it might, by taking a neighbouring OH's proton.", "the_inhibitor's_fate": {"Mo(110)": {"note": "These leave out a possible way of decomposing, which wasn't searched.", "r²SCAN+rVV10": ["thins or decomposes", "thins or decomposes", "thins or decomposes"], "rev-vdW-DF2": ["thins or decomposes", "thins or decomposes", "thins or decomposes"], "optB88-vdW": ["thins or decomposes", "thins or decomposes", "thins or decomposes"]}, "SiO₂": {"r²SCAN+rVV10": ["stays", "stays", "is thinned by heat"], "rev-vdW-DF2": ["stays", "stays", "is thinned by heat"], "optB88-vdW": ["stays", "stays", "is thinned by heat"], "HSE06-D3(BJ)": ["stays", "stays", "is thinned by heat"], "ωB97M-V": ["stays", "stays", "is thinned by heat"]}}, "log10_of_the_precursor's_uptake_on_Mo(110)_over_that_on_SiO₂": {"without the inhibitor": {"r²SCAN+rVV10": [2.7, 2.8, 2.8], "rev-vdW-DF2": [3.1, 3.1, 3.1], "optB88-vdW": [0.6, 1.0, 1.3], "spread": [2.5, 2.1, 1.8]}}, "at_250_C": {"the inhibitor": "By r²SCAN+rVV10, on Mo(110) the inhibitor thins or decomposes, and on SiO₂ it stays. On Mo(110) heat breaks up a better-held molecule of the layer in very roughly 10^-10 s (C₅H₁₄NSi* → CH₂* + C₄H₁₂NSi*, -0.3 eV), though its fragments may rejoin. What that leaves can differ from the calculated gap. On Mo(110) H₂O removes a better-held molecule of the layer in about 10^-1 s (C₅H₁₄NSi* + H₂O → SiMe₃(NMe₂) + OH*, +0.4 eV), which may only thin it, as it's crowded. What that leaves can differ from the calculated gap. On SiO₂ the inhibitor's own barrier is rough, as its top is no saddle. On SiO₂ heat removes a better-held molecule of the layer in very roughly 10^1 s (C₃H₉OSi* + H* → C₃H₁₀OSi, +2.2 eV), but that uses up the acidic H, and so only thins it. What that leaves can differ from the calculated gap. On SiO₂ one more molecule would still lower the free energy, by about 0.5 eV. On SiO₂ our full layer is denser than most measured trimethylsilyl layers on silica, so a real one may block far less.", "without the inhibitor": "By r²SCAN+rVV10, on Mo(110) the precursor binds by 2.7 eV and stays, and is assumed to be taken up at every collision, which is an upper limit, as any barrier on its way in is left out. On Mo(110) its bound state already has a bond far longer than in the gas, and so is partly reacted. On SiO₂ the precursor is taken up by reacting (O–H* + InCp → O–In* + CpH), at about 10^1 s⁻¹. Its calculated uptake is at least tenfold faster on Mo(110) by all 3 methods. It's over 1 s⁻¹ on both by all 3 methods."}}, "run_times": {"about": "Measured hours of all the calculations that this pair draws on, most of which other records share. A card is a GPU.", "programs": ["dft", "dft", "PET-MAD-S 1.6.0", "simple-dftd3 1.7"], "r²SCAN+rVV10": {"core_hours": 1686.21}, "rev-vdW-DF2": {"core_hours": 154.72}, "optB88-vdW": {"core_hours": 179.2}, "HSE06-D3(BJ)": {"core_hours": 32.4, "card_hours": 0.13}, "ωB97M-V": {"core_hours": 94.48, "card_hours": 0.23}, "searches, and other runs": {"core_hours": 513.23, "card_hours": 0.2}}}